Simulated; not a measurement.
{"formula": "LaPdSn", "space_group": "Pnma", "property": "surface energy and work function", "of": {"face": "(0 0 1)", "termination": "La, with PdSn at 0.92 Å beneath it as cut"}, "method": {"name": "r²SCAN on a slab", "program": "dft", "known_error": "In our r²SCAN tests, work functions were 0.2 eV too low on average and up to 0.7 (37 faces of 16 crystals), and five elements' mean surface energies within 21% of measurement; compounds' are untested."}, "notes": ["The surface stress is rough: in our test on one face of a metal, it went from 0.8 to 1.9 N/m with the mesh and the thickness.", "The cut breaks 16.3 La–Pd (3.26 to 3.48 Å), 16.3 La–Sn (3.31 to 3.36 Å), 5.4 La–La (3.93 Å) and 5.4 Pd–Sn (2.78 Å) bonds per nm², for the two new faces together.", "The slab is bare and stoichiometric. A learned potential (PET-OMat) chose its cut and starting positions, from which r²SCAN relaxed it. A reconstruction may have been missed, and no other thickness was tried.", "The values leave out spin–orbit coupling.", "The remaining notes are on the crystal's structure and ground state.", "A real form can lie above another if it is made at high pressure or temperature. DFT can also misrank two forms, as r²SCAN puts rutile above anatase, and hcp Co above bcc."], "values": {"surface_energy_J_per_m2": 1.24, "work_function_eV": 2.99, "tensile_surface_stress_averaged_over_directions_N_per_m": 1.7, "outer_atoms_move_out_from_slab_middle_A": {"La": -0.36}}, "structure": {"cell": {"a": 7.71, "b": 4.776, "c": 8.008}, "sites": [["La", "4c", 0.0157, 0.25, 0.2013], ["Pd", "4c", 0.3026, 0.25, 0.9159], ["Sn", "4c", 0.1861, 0.25, 0.5879]], "relaxed_in": "r²SCAN", "starting_structure": "a calculated one from the Materials Project", "slab": {"atoms": 24, "thickness_A": 16.0, "surface_cell": {"a": 4.78, "b": 7.71, "gamma": 90.0}}}, "ground_state": {"method": "r²SCAN", "program": "dft", "energy_above_hull_meV_per_atom": 14, "magnetic_order": "none"}, "notes_on_the_results": {"notes": ["Another cut of this face gives 1.14 J/m².", "The remaining notes are on the crystal's structure and ground state.", "The crystal lies 14 meV per atom above another structure of this formula, one from the Materials Project in space group P-62m."]}, "run_times": {"this_property": ["The learned potential PET-OMat, first guess at the structure, which DFT may not use (12 atoms): 7 s on 4 vCPUs (AMD EPYC).", "The learned potential PET-OMat, screening and relaxations of candidate slabs, 3 runs (at most 112 atoms): from 44 s (1 face) to 3.6 min (13 faces) on 16 vCPUs, summing to 5.2 min.", "r²SCAN relaxation in a fixed cell, 4 runs (24 atoms, cell with vacuum): from 31 s (40 k-points, 5 steps) to 74 s (40 k-points, 7 steps) on 16 vCPUs (AMD EPYC), summing to 3.6 min.", "r²SCAN single point, 7 runs: from 20 s (12 atoms, 756 k-points) to 69 s (24 atoms, 96 k-points, cell with vacuum) on 16 vCPUs, summing to 4.9 min.", "Together these used 3.7 vCPU-hours.", "These runs were for 4 cuts of its faces together."]}}